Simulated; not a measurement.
{"formula": "NiRhPt6", "space_group": "P4/mmm", "property": "magnetic ground state among collinear orders", "method": {"name": "r²SCAN", "program": "dft", "known_error": "On metals of V to Ni other than oxides and halides in our tests, it told rightly whether a magnet has a net moment or is an antiferromagnet in 82 of 96, made strong magnets' net moments 14% too large on average, and gave moments to 13 of 22 that have no magnetic order. Its competing phases and elements may have used any of our builds. Put on one zero, their energies agreed within 0.13 meV per atom in nine of ten, but about one magnetic run in fifty ended in another state."}, "notes": ["The moments are spins alone, and a site's is that within a sphere whose radius is about 0.4 of its atom's shortest bond.", "A label such as Pt1 counts that element's sites, in the structure's order.", "The values with spin–orbit coupling rest on a further run, with no atom moved and the spins started along c. All the others leave it out.", "Moments that are too large can reverse the polarisation's sign, as they do in iron.", "In our tests r²SCAN made most magnetic metals' net moments too large, a few by over half. A weak moment can be several times too large, and even a large one may not be real.", "The magnetic orders were compared without spin–orbit coupling, which is strong on Rh, and can change which is lowest."], "caution": "Some of these results are doubtful; see the notes after them.", "structure": {"cell": {"a": 3.881, "c": 7.783}, "sites": [["Ni", "1a", 0, 0, 0], ["Rh", "1b", 0, 0, 0.5], ["Pt", "1c", 0.5, 0.5, 0], ["Pt", "1d", 0.5, 0.5, 0.5], ["Pt", "4i", 0, 0.5, 0.2457]], "relaxed_in": "r²SCAN", "starting_structure": "a calculated one from the Alexandria database"}, "values": {"magnetic_order": "ferromagnetic", "kind_of_order_is_decided_in_this_method": true, "net_moment_μB_per_formula_unit": 4.06, "magnetisation_T": 0.4, "site_moments_μB": {"Ni": 1.03, "Rh": 1.01, "Pt1": 0.4, "Pt2": 0.31, "Pt3": 0.37}, "spin_polarisation_at_fermi_level_percent": -28, "with_spin_orbit": {"sizes_of_spin_moments_μB": {"Ni": 1.01, "Rh": 0.81, "Pt": 0.3}, "net_spin_moment_μB_per_formula_unit": 3.48}, "without_it_on_the_same_k_points": {"sizes_of_spin_moments_μB": {"Ni": 1.05, "Rh": 0.96, "Pt": {"from": 0.31, "to": 0.42}}, "net_spin_moment_μB_per_formula_unit": 4.08}, "list_of_orders": [{"order": "parallel spins", "energy_meV_per_magnetic_atom": 0}, {"order": "spins opposed in all of the Ni–Ni pairs at 3.88 Å and half of the Ni–Rh pairs at 3.89 Å (0.6 μB on Rh and no moment on Pt)", "energy_meV_per_magnetic_atom": 54}, {"order": "spins opposed in all of the Ni–Ni pairs at 3.88 Å and none of the Ni–Rh pairs at 3.89 Å (0.7 μB on Rh and no moment on Pt)", "energy_meV_per_magnetic_atom": 56}, {"order": "Ni opposed to Rh (spins opposed in none of the Ni–Ni pairs at 3.88 Å and all of the Ni–Rh pairs at 3.89 Å) (0.7 μB on Rh and no moment on Pt)", "energy_meV_per_magnetic_atom": 80}]}, "ground_state": {"method": "r²SCAN", "program": "dft", "energy_above_hull_meV_per_atom": 9}, "notes_on_the_results": {"notes": ["By their coarse meshes of k-points, the list's energies can be several meV off.", "The polarisation is averaged over about 0.1 eV, and is negative since it favours the minority spin.", "This is the lowest state found from 17 collinear starts. The list's distances and energies, per Ni or Rh atom, are from rougher runs with fewer k-points, on the structure relaxed from parallel spins. With the two compared states relaxed and with the full k-points, the best other state (spins opposed in all of the Ni–Ni pairs at 3.88 Å and none of Ni–Rh at 3.89 Å) lies 36 meV per Ni or Rh atom higher. The list leaves out further states, from +69 up."]}}